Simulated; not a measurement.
{"subject": "3C-SiC with In on 6.25% of the Si sites (3.0×10²¹ cm⁻³)", "series": ["Dopants on 6.25% of the Si sites of 3C-SiC (3.0×10²¹ cm⁻³)", "In on Si in 3C-SiC"], "host": {"name": "3C-SiC", "space_group": "F-43m", "conventional_vectors_ang": {"a": [4.357, 0.0, 0.0], "b": [0.0, 0.0, 4.357], "c": [0.0, -4.357, 0.0]}, "about": "Its lattice was relaxed beforehand in our DFT code, with r²SCAN.", "conduction_edge_at": "X", "valence_edge_at": "Γ"}, "cell": {"about": "One neutral dopant in a periodic cell with the undoped lattice, so the dopants form an ordered array, all of them substitutional, with no pairs, clusters or compensating defects. It doesn't show whether so much can be dissolved, or how much of it would be active in a real sample. In particular, one neutral dopant can't form a negative DX centre by taking another's electron.", "formula": "Si15C16In", "nearest_dopants_apart_ang": 7.5, "vectors_ang": [[-4.357, 4.357, 4.357], [4.357, -4.357, 4.357], [4.357, 4.357, -4.357]]}, "structure": {"method": "r²SCAN in VASP 6.6.1 (our patched build), on a k-mesh of 4×4×4, shifted off Γ, with our own optimiser. PBEsol first relaxed 6 starts with no symmetry in a cell of 64 atoms: the dopant on its site, with its neighbours moved out or in, with a bond broken in either of two ways, and shaken. r²SCAN then relaxed the lowest few there, each with the symmetry that it nearly had, and the best once more with no symmetry and a bond stretched. The lowest, and up to three others that might be lower at this concentration, were then relaxed in this cell. A form with less symmetry is taken only if it's lower by about 0.03 eV. In r²SCAN, a dopant whose valence differs from the replaced atom's began with a moment, and unless one is given lost it, or was lower without it. A hybrid's own relaxation, which wasn't run, might trap a carrier that this leaves free.", "site": "Si site, beside 4 C", "point_group": "-43m", "keeps_the_site's_symmetry": true, "dopant's_move_ang": 0.0, "bonds_ang": ["C 2.119", "C 2.119", "C 2.119", "C 2.119"], "the_replaced_atom's_bonds_ang": ["C 1.887", "C 1.887", "C 1.887", "C 1.887"], "atoms_near_the_dopant_ang": ["In 0.000 0.000 0.000", "C 1.224 -1.224 -1.224", "C -1.224 -1.224 1.224", "C -1.224 1.224 -1.224", "C 1.224 1.224 1.224", "Si -0.012 -2.201 2.201", "Si -0.012 2.201 -2.201", "Si -2.201 -0.012 2.201", "Si 2.201 2.201 0.012", "Si 2.201 0.012 2.201", "Si -2.201 2.201 -0.012", "Si 0.012 2.201 2.201", "Si 0.012 -2.201 -2.201", "Si 2.201 -0.012 -2.201", "Si 2.201 -2.201 -0.012", "Si -2.201 0.012 -2.201", "Si -2.201 -2.201 0.012", "C 1.069 -3.263 1.069", "C -3.263 -1.069 -1.069", "C 1.069 1.069 -3.263", "C 3.263 1.069 -1.069", "C 3.263 -1.069 1.069", "C 1.069 3.263 -1.069", "C 1.069 -1.069 3.263", "C -3.263 1.069 1.069", "C -1.069 3.263 1.069", "C -1.069 1.069 3.263", "C -1.069 -1.069 -3.263", "C -1.069 -3.263 -1.069"]}, "lattice_strain": {"method": "r²SCAN in VASP 6.6.1 (our patched build): the doped cell's stress, less the undoped cell's and corrected for the plane waves' cutoff and the forces left on its atoms, over the host's stiffness. This is the strain that would free the cell, to first order, averaged over the dopant's orientations. It includes the free carriers' own effect. The bands below are at the undoped lattice, and the gap's further change is the undoped host's under this strain, in r²SCAN.", "known_error": "Against measured lattices, for 17 dopants in Si, Ge, diamond, GaAs, GaSb and two oxides, the median error in the strain over the dopants' density was 0.25 Å³, or 9%, with every sign right, which passed our check. In those oxides, Nb's in SrTiO₃ was 1% too large, and Sn's in In₂O₃ 37% too small. It has no layered host.", "mean_linear_strain_percent": 1.052, "linear_strain_over_the_dopants'_density_ang3": 3.48, "gap's_further_change_eV": 0.02}, "bands": {"method": "Each method is a self-consistent run in VASP 6.6.1 (our patched build) on the structure above, with a Gaussian smearing of 0.08 eV and no spin–orbit coupling. Our own script unfolds its orbitals by projecting them on the host's Bloch states. A doped cell's band edge is where most of the weight of the host's edge state has gone, so the dopant's own states may lie in the gap beyond it. Where the dopant splits degenerate states, an edge or valley is the mean of those that fold onto one k-point of the cell. Changes are from the same cell with no dopant, and an edge's own shift is against the mean potential at the cores of the host's atoms beyond the dopant's neighbours. A share on an atom is that of the weight within all the atoms' spheres. Carriers count as free where over half of their orbital (or 35%, if that gives a whole number of them) lies on the host's few states nearest the edge, or nearly all on its nearest dozen, and the edge itself holds some. Two filled orbitals that share one such state evenly count as one. The plane waves reach 430 eV, with the PAW files C_GW, In_d_GW and Si_GW. The undoped host's Fermi surface for that many carriers comes from fine k-meshes of its primitive cell, in the same method, at 0 K, and gives the rigid bands' values. The unfolded band's shift and slope at 4 pairs of k-points then give the values with the dopant, and those with the same carriers in a uniform background in its place. Those points lie away from the array's Bragg planes, on HSE06's surface for the nearest of 0.5, 1, 2 or 3 carriers in the cell. An ordered array also slows an orbital just by mixing in the host's states that it folds nearby, as a random alloy wouldn't. So the slope is divided by that which the same mixture of up to 14 of the nearest would have in the rigid bands. The Fermi level and the edges keep the array's repulsion between those states, except among nearly level ones, whose mean is taken. The optical mass is ne²/ε₀ωp², with ωp unscreened, so a measured plasma edge lies lower by about √ε∞. It has no enhancement by phonons. None of these functionals has the carriers' dynamical screening, which narrows a real doped crystal's gap, and only the hybrid has part of their exchange. The array folds host states near the valence edge onto each other, and the dopant's self-consistent potential mixes them. The scattering potential is the root-mean-square matrix element between those that first become nearly level, about 0.17 eV from the edge and 1.02 Å⁻¹ apart, times the cell's volume. Where a second band is nearly level at the same wavevector, the mean includes the element with it too, which may be zero by symmetry. In the Born approximation the rate of scattering between them goes as its square. It isn't a mobility, and says nothing of scattering between other states. It's left out where the dopant mixes them strongly with further levels. Levels are from the doped cell's valence edge, and their ranges are over the k-points that were run. The dopant's own are the states with over a quarter of their weight on it, within the energies that were looked at. For these levels, an edge that isn't well defined is taken as the undoped cell's, aligned by the potential at the cores, or, in a cell with no free carriers or partly filled band, as its lowest empty level, if that is higher.", "known_error": "The masses missed our check against measured plasma energies: for 10 pairs of host and dopant, HSE06's median error was 32%, and the meta-GGAs' 19 to 34%. In HSE06, Mo in In₂O₃ got no mass, and counts as a miss. P in Ge was within 1%, Sn in In₂O₃ about 10% too light, C in GaAs 45% too heavy, and Nb in SrTiO₃ 65% too light. Two labs' masses for Al in ZnO themselves differ by a factor of 1.8. The rise of the absorption edge, or of the Fermi level over the valence edge, missed our check: for 10 donors in oxides and GaN, HSE06's was always above the measured one, by a median of 0.24 eV, or 82%, and the meta-GGAs' by 0.23 to 0.29 eV. It had the right order in 39 of the 41 pairs of one lab's samples that differ by over 0.05 eV. The gap's narrowing by carriers missed our check: for Si in β-Ga₂O₃ and Zn in GaAs, HSE06 gave only about 12% of that inferred from measurements, and the meta-GGAs about 5%. Which of a dopant's carriers are bound, and its own levels, weren't checked against measurements, and one dopant in a cell can't be a mixture of charge states. Mo on 6.25% of In₂O₃'s In sites has no free electrons here in HSE06, though measured Mo-doped films have 2 to 5×10²⁰ cm⁻³. In our tests on F in ZnO and Al in Si, a cutoff of 620 eV with finer grids moved the meta-GGAs' change of gap, Fermi level and mass by at most 1%. For Al in 54 atoms of Si, a finer k-mesh moved HSE06's by 3%, 1% and under 1%. The array's shape matters. For 147 dopants in two shapes of cell, scaled to one concentration, r²SCAN's change of gap differed by a median of 0.012 eV (28% of it), and for one in ten by over 0.04 eV, or more than its own size. Between two shapes of cell, for 120 donors and acceptors in r²SCAN, the dopant's effect on the Fermi level differed by a median of 0.006 eV (2% of its depth), and for one in ten by over 0.04 eV (9%). Its effect on the mass differed by under 4% of the mass for nine in ten.", "HSE06, a screened hybrid": {"k_mesh": "3×3×3, through Γ", "spin": "It was run without spin.", "outcome": "The dopant mixes so strongly with the host's valence band that its holes are neither clearly free nor clearly bound, so they are given no number, Fermi level or mass.", "undoped_gap_eV": 2.223, "conduction_edge": {"shift_eV": 0.212, "weight_kept_percent": 93, "on_the_dopant_percent": 6.3}, "valence_edge": {"note": "It isn't well defined, since the dopant spreads its weight over levels that lie well apart.", "split_between": [{"shift_eV": -0.636, "weight_percent": 26}, {"shift_eV": 0.361, "weight_percent": 67}]}, "impurity_bands_in_the_gap": [{"mean_eV": 0.1, "range_eV": [-0.21, 0.36], "filled_percent": 57, "on_the_dopant_percent": 13, "on_its_neighbours_percent": 34, "can_hold_electrons": 2}], "energies_looked_at_eV": [-0.6, 5.9]}, "r²SCAN, a meta-GGA": {"k_mesh": "6×6×6, shifted off Γ", "spin": "It was started with a moment, and lost it.", "outcome": "Each dopant gives 1 free hole to the host's valence band, or 3.0×10²¹ cm⁻³.", "undoped_gap_eV": 1.72, "gap_change_eV": -0.035, "conduction_edge": {"shift_eV": 0.214, "weight_kept_percent": 92, "on_the_dopant_percent": 6.5}, "valence_edge": {"shift_eV": 0.249, "weight_kept_percent": 68, "on_the_dopant_percent": 9.9, "split_between": [{"shift_eV": -0.625, "weight_percent": 25}, {"shift_eV": 0.25, "weight_percent": 68}]}, "free_holes": {"undoped_in_a_uniform_background": {"gap_change_eV": 0.077, "fermi_level_below_the_valence_edge_eV": 0.261, "optical_mass_in_electron_masses": 0.735, "unscreened_plasma_energy_eV": 2.38}, "undoped_with_rigid_bands": {"fermi_level_below_the_valence_edge_eV": 0.263, "optical_mass_in_electron_masses": 0.728, "unscreened_plasma_energy_eV": 2.39, "states_at_the_fermi_level_per_eV_cm3": 1.6e+22}, "rigid_bands'_change_with_spin_orbit_coupling": {"fermi_level's_depth_eV": 0.005, "optical_mass_percent": 0}}, "scattering_potential_for_holes_eV_ang3": 76.0, "notes": ["We couldn't follow the unfolded band at the sampled k-points, where the dopant mixes strongly with it or another band crosses it, so it's given no Fermi level or mass."]}, "TASK, a meta-GGA made for band gaps": {"k_mesh": "6×6×6, shifted off Γ", "spin": "It was started with a moment, and lost it.", "outcome": "Each dopant gives 1 free hole to the host's valence band, or 3.0×10²¹ cm⁻³.", "undoped_gap_eV": 1.99, "gap_change_eV": -0.036, "conduction_edge": {"shift_eV": 0.226, "weight_kept_percent": 93, "on_the_dopant_percent": 6.5}, "valence_edge": {"shift_eV": 0.262, "weight_kept_percent": 69, "on_the_dopant_percent": 9.5, "split_between": [{"shift_eV": -0.662, "weight_percent": 24}, {"shift_eV": 0.266, "weight_percent": 69}]}, "free_holes": {"undoped_in_a_uniform_background": {"gap_change_eV": 0.082, "fermi_level_below_the_valence_edge_eV": 0.273, "optical_mass_in_electron_masses": 0.698, "unscreened_plasma_energy_eV": 2.44}, "undoped_with_rigid_bands": {"fermi_level_below_the_valence_edge_eV": 0.274, "optical_mass_in_electron_masses": 0.692, "unscreened_plasma_energy_eV": 2.45, "states_at_the_fermi_level_per_eV_cm3": 1.5e+22}}, "scattering_potential_for_holes_eV_ang3": 79.0, "notes": ["We couldn't follow the unfolded band at the sampled k-points, where the dopant mixes strongly with it or another band crosses it, so it's given no Fermi level or mass."]}, "LAK, a meta-GGA made for gaps and bonding": {"k_mesh": "6×6×6, shifted off Γ", "spin": "It was started with a moment, and lost it.", "outcome": "The dopant mixes so strongly with the host's valence band that its holes are neither clearly free nor clearly bound, so they are given no number, Fermi level or mass.", "undoped_gap_eV": 2.134, "conduction_edge": {"shift_eV": 0.181, "weight_kept_percent": 93, "on_the_dopant_percent": 6.4}, "valence_edge": {"note": "It isn't well defined, since the dopant spreads its weight over levels that lie well apart.", "split_between": [{"shift_eV": -0.61, "weight_percent": 27}, {"shift_eV": 0.299, "weight_percent": 66}]}, "impurity_bands_in_the_gap": [{"mean_eV": 0.06, "range_eV": [-0.19, 0.29], "filled_percent": 60, "on_the_dopant_percent": 13, "on_its_neighbours_percent": 35, "can_hold_electrons": 2}], "energies_looked_at_eV": [-0.8, 5.8]}, "agreement": "The methods that give one agree on the number of free carriers. At the undoped lattice the gap narrows in r²SCAN and TASK."}, "run_times": ["PBEsol relaxation of a doped cell in VASP, 6 runs (64 atoms): 207 to 345 s each on 8 vCPUs (AMD EPYC, Intel Xeon).", "r²SCAN relaxation of a doped cell in VASP (64 atoms): 795 s on 16 vCPUs (AMD EPYC).", "r²SCAN relaxation of a doped cell in VASP, 2 runs (64 atoms): 732 to 2,725 s each on 32 vCPUs (AMD EPYC).", "r²SCAN relaxation of a doped cell in VASP, 2 runs (32 atoms): 211 to 1,021 s each on 8 vCPUs (AMD EPYC).", "r²SCAN bands of the doped cell in VASP (32 atoms): 229 s on 8 vCPUs (AMD EPYC).", "r²SCAN stress of the doped cell in VASP (32 atoms): 765 s on 8 vCPUs (AMD EPYC).", "r²SCAN stress of the undoped cell in VASP (32 atoms): 257 s on 8 vCPUs (AMD EPYC).", "r²SCAN bands of the doped cell in VASP (32 atoms): 311 s on 16 vCPUs (Intel Xeon).", "r²SCAN bands of the undoped cell in VASP (32 atoms): 276 s on 8 vCPUs (AMD EPYC).", "r²SCAN bands of the undoped cell with carriers in a uniform background in VASP (32 atoms): 284 s on 8 vCPUs (AMD EPYC).", "TASK bands of the doped cell in VASP (32 atoms): 235 s on 16 vCPUs (AMD EPYC).", "TASK bands of the undoped cell in VASP (32 atoms): 304 s on 8 vCPUs (AMD EPYC).", "TASK bands of the undoped cell with carriers in a uniform background in VASP (32 atoms): 198 s on 8 vCPUs (AMD EPYC).", "LAK bands of the doped cell in VASP (32 atoms): 398 s on 16 vCPUs (AMD EPYC).", "LAK bands of the undoped cell in VASP (32 atoms): 337 s on 8 vCPUs (AMD EPYC).", "LAK bands of the undoped cell with carriers in a uniform background in VASP (32 atoms): 338 s on 8 vCPUs (AMD EPYC).", "HSE06 bands of the doped cell in VASP (32 atoms): 815 s on 32 vCPUs (Intel Xeon).", "HSE06 bands of the undoped cell in VASP (32 atoms): 703 s on 32 vCPUs (AMD EPYC).", "HSE06 bands of the undoped cell with carriers in a uniform background in VASP (32 atoms): 733 s on 32 vCPUs (AMD EPYC)."]}